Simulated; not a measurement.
{"formula": "NiFe5O8", "space_group": "C2/m", "property": "electronic permittivity and Born charges", "method": {"name": "HSE06 perturbation theory, with the ions held, on the structure from r²SCAN+U (U = 2.4 eV on Ni and 2.5 eV on Fe), in its magnetic order", "program": "dft", "known_error": "In our tests of HSE06 on 15 magnetic insulators, beside four in which it gave no value or didn't finish, the electronic permittivity was typically 6% from the measured one, and no crystal's mean error was much over 10%, except in two compounds of Eu, whose values were 20 and 51% too high."}, "notes": ["The indices and the reflectance, at normal incidence, hold well below the gap and above the vibrations, and the polarisability is by Clausius and Mossotti's relation. A single permittivity is a mean over directions, and the single index and the reflectance follow from the mean electronic permittivity. The principal indices are listed lowest first, and the birefringence is their spread.", "Tensors have x along a and y in the plane of a and b, and a Born tensor is that of the atom at its site's listed position, with a row for each direction of the field. An element's sites are numbered in the structure's order.", "The remaining notes are on the crystal's structure and ground state.", "In our tests on oxides, the gap in r²SCAN with a U missed measured ones by 0.5 eV on average, and was about as often too wide as too narrow.", "r²SCAN+U can choose the wrong magnetic order, or give one to a crystal that really has none.", "With a U, an order of the d orbitals can distort a crystal far more than it really does."], "caution": "Some of these results are doubtful; see the notes after them.", "values": {"electronic_permittivity": 5.84, "refractive_index": 2.42, "principal_refractive_indices": [2.317, 2.432, 2.499], "birefringence": 0.182, "reflectance_below_the_gap": 0.172, "electronic_polarisability_Å3_per_formula_unit": 21.8, "electronic_permittivity_tensor": [[6.21, 0, 0.18], [0, 5.92, 0], [0.18, 0, 5.41]], "born_charges_e": [{"site": "Ni", "mean": 1.93, "tensor": [[1.65, 0, 0.07], [0, 2.07, 0], [0.05, 0, 2.08]]}, {"site": "Fe1", "mean": 1.74, "tensor": [[1.16, 0, -0.25], [0, 2.13, 0], [-0.31, 0, 1.94]]}, {"site": "Fe2", "mean": 4.04, "tensor": [[4.13, 0.4, 0.44], [0.15, 4.41, -0.11], [0.31, -0.11, 3.6]]}, {"site": "Fe3", "mean": 3.32, "tensor": [[3.35, 0, 0], [0, 3.2, 0], [-0.02, 0, 3.42]]}, {"site": "O1", "mean": -2.35, "tensor": [[-2.9, 0, 0.61], [0, -2.16, 0], [0.4, 0, -1.98]]}, {"site": "O2", "mean": -2.38, "tensor": [[-1.65, 0, -0.36], [0, -2.28, 0], [0.25, 0, -3.21]]}, {"site": "O3", "mean": -2.24, "tensor": [[-2.16, 0.3, -0.3], [0.68, -2.63, 0.5], [-0.41, 0.29, -1.92]]}]}, "structure": {"cell": {"a": 10.283, "b": 5.962, "c": 5.895, "beta": 124.98}, "sites": [["Ni", "2a", 0, 0, 0], ["Fe", "2c", 0, 0, 0.5], ["Fe", "4f", 0.25, 0.25, 0.5], ["Fe", "4i", 0.38, 0, 0.1292], ["O", "4i", 0.2468, 0, 0.2603], ["O", "4i", 0.2522, 0, 0.7374], ["O", "8j", 0.0107, 0.244, 0.2602]], "relaxed_in": "r²SCAN+U (U = 2.4 eV on Ni and 2.5 eV on Fe)", "starting_structure": "a calculated one from the Materials Project"}, "ground_state": {"method": "r²SCAN+U", "program": "dft", "energy_above_hull_meV_per_atom": 0, "magnetic_order": "ferrimagnetic"}, "notes_on_the_results": {"notes": ["Where the gap without exact exchange is narrow or closed, as it is here, HSE06's electronic permittivity can be far off.", "The structure's stability wasn't tested in HSE06. In r²SCAN+U a vibration at Γ is imaginary, at 144i cm⁻¹.", "The remaining notes are on the crystal's structure and ground state.", "The crystal's relaxation began in space group R-3m with 14 atoms in the primitive cell, and didn't keep that symmetry."]}, "run_times": {"this_property": ["HSE06 single point (14 atoms, 60 k-points, spin-polarised): 3.5 min on 16 vCPUs (AMD EPYC).", "HSE06 DFPT permittivity and Born charges with their ground state (14 atoms, 60 k-points, further k-points of its own for the field's response, spin-polarised): 4.8 min on 32 vCPUs (AMD EPYC).", "Together these used 3.5 vCPU-hours."]}}